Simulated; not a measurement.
{"formula": "TiGaAl", "space_group": "Cmcm", "property": "magnetic ground state among collinear orders", "method": {"name": "r²SCAN", "program": "dft", "known_error": "On metals with no moment on V to Ni or in an f shell in our tests, it told rightly whether a magnet has a net moment or is an antiferromagnet in 4 of 7, gave moments to 7 of 18 that have no magnetic order, and made weak magnets' moments several times too large. Its competing phases and elements may have used any of our builds. Put on one zero, their energies agreed within 0.13 meV per atom in nine of ten, but about one magnetic run in fifty ended in another state."}, "notes": ["The moments are spins alone, and a site's is that within a sphere whose radius is about 0.4 of its atom's shortest bond."], "structure": {"cell": {"a": 3.872, "b": 13.237, "c": 3.709}, "sites": [["Ti", "4c", 0, 0.0853, 0.25], ["Ga", "4c", 0, 0.4253, 0.25], ["Al", "4c", 0, 0.7472, 0.25]], "relaxed_in": "r²SCAN", "starting_structure": "a calculated one from the Alexandria database"}, "values": {"magnetic_order": "antiferromagnetic", "kind_of_order_is_decided_in_this_method": false, "net_moment_μB_per_formula_unit": 0.0, "site_moments_μB": {"Ti": [0.18, -0.18]}}, "ground_state": {"method": "r²SCAN", "program": "dft", "energy_above_hull_meV_per_atom": 77}, "notes_on_the_results": {"notes": ["The crystal lies 77 meV per atom above another structure of this formula, one from OQMD in space group I4_1/amd.", "The magnetic order is undecided, since the lowest states are too close to rank with confidence. The values are for one of them. Spins are parallel out to 3.71 Å, and opposed in all of the Ti–Ti pairs at 3.87 Å and in all at 4.85 Å. DFT often gives a metal weak moments that the real one lacks, so this one's may not be real.", "This is the lowest state found from 11 collinear starts. With the two compared states relaxed and with the full k-points, this state lies 0.3 meV per Ti below parallel spins."]}}